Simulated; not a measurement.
{"guest": "Pt", "face": "Al₃Ta(110)", "about": "Pt in place of Ta, from the face inwards. That bears on whether it gathers at the face of a growing film of Al3Ta, or is buried in it. The face was cut from the crystal with a = 3.85, c = 8.55 Å, with Al outermost.", "method": "Plane-wave PAW DFT in VASP 6.6.1, with its usual datasets at 450 eV. rev-vdW-DF2 made the structures, from the proposals of the learned potential PET-MAD. RPBE, BEEF-vdW and r²SCAN+rVV10 are single points on those, with all lengths scaled to each one's own lattice. The face is an ideal one, in a small cell with no other defect, and energies are electronic unless they say otherwise. The slab is Al42Ta12, 10.8 Å thick with its lowest 18 atoms held, in a cell of 0.70 nm² by 24.4 Å. Its k-mesh is 3×3 for structures and 4×4 shifted for energies, which are extrapolated from a Gaussian smearing of 0.2 eV, and have a dipole correction. The slab's runs have no spin, and each state was tested for a magnet from one start in rev-vdW-DF2. Against rev-vdW-DF2's, lengths are +0.9% in RPBE, +0.2% in BEEF-vdW, -0.5% in r²SCAN+rVV10. The guest is counted from solid Pt, and the atom that it replaces from solid Ta, which needn't be in equilibrium with this compound.", "search": "One Ta atom was replaced in each of 2 of its planes. At each site, PET-MAD relaxed 32 starts up to 1.5 Å off the site, and DFT the lowest one or two that stayed within 2.4 Å of it and left the other atoms on theirs. Any structure in which whole planes of the film had slid was set aside, even if lower, since these values are for the unfaulted film. The guest may be lower between the atoms, on top of the face, or where a neighbour has filled the site, none of which is sought here, and nor is any barrier.", "known_errors": ["Our check against measurements, mostly quoted ones, had only lone atoms in pure metals, with no halogen and only two on a lattice site. It added the interstitials' zero-point energies. For the deepest H's energy against the enthalpy of solution in the bulk, in 14 cases (H), rev-vdW-DF2 was off by a mean 0.11 eV (24% of their mean size), and by 21% in the changes between them, which met our mark. The first figure is 42% in RPBE, 52% in BEEF-vdW and 23% in r²SCAN+rVV10. For the face's state against the deepest, beside the enthalpy of segregation, in 15 cases (C, S, Si and H), rev-vdW-DF2 was off by a mean 0.29 eV (23% of their mean size), and by 56% in the changes between them, which missed our mark. The first figure is 25% in RPBE, 25% in BEEF-vdW and 30% in r²SCAN+rVV10. Those on a lattice site were off by 0.70 eV (50%) and 0.75 eV (79%), against measurements that we had marked beforehand as weak.", "In random samples, the differences between a case's states and tops moved by a mean 0.01 eV (1% of their mean size) and at most 0.10 eV, in 174 cases, with two more k-points each way in rev-vdW-DF2. Lone atoms' formation energies then moved by a mean 0.01 eV (1% of their mean size) and at most 0.14 eV, in 171 cases. The Bader charges' grid wasn't tested.", "Our DFT code, a second code with its own datasets, differed on the energies between states and tops by a mean 0.02 eV (1% of their mean size) and at most 0.14 eV, in 122 cases, and in r²SCAN+rVV10 by a mean 0.02 eV (1% of their mean size) and at most 0.15 eV, in 122 cases. It didn't repeat the formation energies.", "On lattice sites, a larger slab moved those differences in rev-vdW-DF2 by a mean 0.11 eV (13% of their mean size) and at most 0.53 eV, in 18 cases, and the formation energies by a mean 0.09 eV (5% of their mean size) and at most 0.59 eV, in 20 cases.", "Between the atoms, a larger slab moved those differences in rev-vdW-DF2 by a mean 0.08 eV (4% of their mean size) and at most 0.37 eV, in 9 cases, and the formation energies by a mean 0.05 eV (4% of their mean size) and at most 0.20 eV, in 9 cases.", "With three times the starts, on the same potential, 1 of 119 states and 1 of 15 tops were new or over 0.05 eV lower."], "sites": [{"site_under_the_outermost_atoms_Å": 1.3, "the_guest_lies": "in the site", "formation_energy_eV": {"rev-vdW-DF2": -0.19, "RPBE": -0.13, "BEEF-vdW": -0.11, "r²SCAN+rVV10": -0.01, "range": "0.18 eV, 164% of their mean size", "signs": "too near zero to tell"}, "energy_over_that_at_4.0_Å_eV": {"rev-vdW-DF2": 0.1, "RPBE": 0.19, "BEEF-vdW": 0.09, "r²SCAN+rVV10": 0.04, "range": "0.15 eV, 143% of their mean size", "signs": "agree"}, "in_rev-vdW-DF2": {"move_off_the_site_Å": 0.18, "height_over_the_clean_face's_outermost_atoms_Å": -1.44, "nearest_neighbours_Å": {"Al": [2.51, 2.69, 2.7, 2.8, 2.8, 2.81, 2.81, 3.03, 3.03, 3.04, 3.04]}, "bader_charge_e": -2.54, "largest_move_of_a_film_atom_Å": 0.18, "it_and_its_neighbours_Å": "Pt 0.00 0.00 -1.44; Al 0.00 -0.01 -3.94; Al 0.00 2.66 -1.04; Al 0.00 -2.67 -1.04; Al 2.14 1.38 -2.61; Al -2.14 1.38 -2.61; Al 2.14 -1.39 -2.61; Al -2.14 -1.39 -2.61; Al -2.21 1.32 0.16; Al 2.21 1.32 0.16; Al 2.21 -1.34 0.16; Al -2.21 -1.34 0.16"}}, {"site_under_the_outermost_atoms_Å": 4.0, "the_guest_lies": "in the site", "formation_energy_eV": {"rev-vdW-DF2": -0.29, "RPBE": -0.32, "BEEF-vdW": -0.2, "r²SCAN+rVV10": -0.05, "range": "0.27 eV, 126% of their mean size", "signs": "agree"}, "in_rev-vdW-DF2": {"move_off_the_site_Å": 0.48, "height_over_the_clean_face's_outermost_atoms_Å": -3.49, "nearest_neighbours_Å": {"Al": [2.63, 2.66, 2.66, 2.71, 2.71, 2.71, 2.71, 3.09, 3.15, 3.15, 3.15, 3.15]}, "bader_charge_e": -2.6, "largest_move_of_a_film_atom_Å": 0.19, "it_and_its_neighbours_Å": "Pt 0.00 0.00 -3.49; Al 0.00 0.00 -0.86; Al 0.00 2.62 -3.96; Al 0.00 -2.62 -3.96; Al 2.15 1.37 -2.58; Al 2.15 -1.37 -2.58; Al -2.15 -1.37 -2.58; Al -2.15 1.37 -2.58; Al 0.00 0.00 -6.58; Al 2.13 -1.38 -5.35; Al 2.13 1.38 -5.35; Al -2.13 -1.38 -5.35; Al -2.13 1.38 -5.35"}}], "run_times": ["rev-vdW-DF2 single points on a crystal at several volumes in VASP, 3 runs (1 to 4 atoms): 353 to 444 s each on 16 vCPUs (AMD EPYC, Intel Xeon).", "RPBE single points on a crystal at several volumes in VASP, 3 runs (1 to 4 atoms): 21 to 73 s each on 16 vCPUs (AMD EPYC).", "BEEF-vdW single points on a crystal at several volumes in VASP, 3 runs (1 to 4 atoms): 386 to 571 s each on 16 vCPUs (AMD EPYC).", "r²SCAN+rVV10 single points on a crystal at several volumes in VASP, 3 runs (1 to 4 atoms): 97 to 232 s each on 16 vCPUs (AMD EPYC).", "a search with the learned potential PET-MAD, 3 runs (54 atoms): 43 to 74 s each on 16 vCPUs (AMD EPYC).", "rev-vdW-DF2 relaxation of a slab in VASP, with the learned potential PET-MAD choosing the steps, 6 runs (54 atoms): 358 to 849 s each on 16 vCPUs (AMD EPYC, Intel Xeon).", "rev-vdW-DF2 single point on a slab in VASP, with Bader's charges by critic2, 3 runs (54 atoms): 369 to 414 s each on 16 vCPUs (AMD EPYC).", "RPBE, BEEF-vdW and r²SCAN+rVV10 single points on a slab in VASP, 3 runs (54 atoms): 785 to 1,495 s each on 16 vCPUs (AMD EPYC).", "rev-vdW-DF2 test for spin in VASP, 3 runs (54 atoms): 553 to 983 s each on 16 vCPUs (AMD EPYC)."]}